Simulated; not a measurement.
{"formula": "LaCuZnAl2", "space_group": "Imm2", "property": "plasma frequency and Fermi velocity", "method": {"name": "r²SCAN", "program": "The DFT code and BoltzTraP2 26.3.1", "known_error": "In our tests on 28 metals, its plasma frequencies missed the measured ones by 13% in the median and were mostly too high, most of all in the magnets Fe and FeSn, at 1.7 and 2.6 times the measured."}, "notes": ["BoltzTraP2 interpolated the bands from 320 irreducible k-points. The sums over the Fermi surface are at 300 K, without spin–orbit coupling. The plasma frequency is Drude's, unscreened. All electrons are taken to have one mean free path λ, which isn't calculated. Correlations that make electrons heavier are left out."], "structure": {"cell": {"a": 4.283, "b": 4.319, "c": 10.522}, "sites": [["La", "2a", 0, 0, 0], ["Cu", "2a", 0, 0, 0.3745], ["Zn", "2b", 0, 0.5, 0.2518], ["Al", "2a", 0, 0, 0.6069], ["Al", "2b", 0, 0.5, 0.7562]], "relaxed_in": "r²SCAN", "starting_structure": "a calculated one from the Alexandria database"}, "values": {"plasma_frequency_eV": 4.87, "rms_fermi_velocity_1e5_m_per_s": 6.36, "resistivity_times_mean_free_path_1e-16_ohm_m2": 13.7, "lowest_plasma_frequency_eV": 4.7, "highest_plasma_frequency_eV": 4.96, "resistivity_times_mean_free_path_along_best_axis_1e-16_ohm_m2": 12.7, "resistivity_times_mean_free_path_along_worst_axis_1e-16_ohm_m2": 14.6}, "ground_state": {"method": "r²SCAN", "program": "dft", "energy_above_hull_meV_per_atom": 56, "magnetic_order": "none"}, "notes_on_the_results": {"notes": ["The plasma frequency is 4.96 eV along b, 4.94 along a and 4.70 along c, with a root mean square of 4.87. On their own k-mesh, these sums have 0.44 states per eV and atom at the Fermi level.", "The resistivity times λ is 12.7 × 10⁻¹⁶ Ω m² along b, 14.1 along a and 14.6 along c, with a harmonic mean of 13.7."]}, "run_times": {"this_property": ["r²SCAN single point with band energies, 3 runs (5 atoms, 480 k-points): from 14 s (bands at 152 k-points) to 30 s (bands at 320 k-points) on 4 vCPUs (AMD EPYC), summing to 71 s.", "BoltzTraP2, band interpolation and Boltzmann transport, 2 runs (5 atoms, 3 bands): 8 s (152 irreducible k-points) and 8 s (320 irreducible k-points) on 4 vCPUs (AMD EPYC).", "Together these used 5.8 vCPU-minutes."]}}